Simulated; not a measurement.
{"formula": "La3IrSn3Ge2", "space_group": "P-62m", "property": "electric field gradients and quadrupole couplings", "method": {"name": "r²SCAN", "program": "dft", "known_error": "These runs use's own PAW data, which differ from the ground state's."}, "notes": ["The gradients are for atoms at rest. Vzz is the tensor's principal value of largest size. A coupling is the size of eQVzz/h, for the isotope's tabulated quadrupole moment Q (Stone, IAEA, INDC(NDS)-0833, 2021).", "Spin–orbit coupling is left out, which can move the gradients at and beside Ir and Sn. In our tests it moved some heavy elements' by next to nothing, and Bi's in Bi₂Se₃ by over half."], "caution": "Some of these results are doubtful; see the notes after them.", "values": {"sites": {"La": {"Vzz_1e21_V_per_m2": 2.97, "asymmetry": 0.03, "isotope": "139La", "quadrupole_coupling_size_MHz": 14.8, "highest_NQR_line_MHz": 3.17}, "Ir": {"Vzz_1e21_V_per_m2": 5.91, "asymmetry": 0.0, "Vzz_axis": "along c", "isotope": "191Ir", "quadrupole_coupling_size_MHz": 117, "highest_NQR_line_MHz": 58.3}, "Sn": {"Vzz_1e21_V_per_m2": -13.3, "asymmetry": 0.23}, "Ge": {"Vzz_1e21_V_per_m2": -18.0, "asymmetry": 0.0, "isotope": "73Ge", "quadrupole_coupling_size_MHz": 85.4, "highest_NQR_line_MHz": 14.2}}}, "structure": {"cell": {"a": 7.735, "c": 4.378}, "sites": [["La", "3f", 0.4047, 0, 0], ["Ir", "1a", 0, 0, 0], ["Sn", "3g", 0.7658, 0, 0.5], ["Ge", "2d", "1/3", "2/3", 0.5]], "relaxed_in": "r²SCAN", "starting_structure": "a calculated one from the Alexandria database"}, "ground_state": {"method": "r²SCAN", "program": "dft", "energy_above_hull_meV_per_atom": 98, "magnetic_order": "none"}, "notes_on_the_results": {"notes": ["By Löwdin's projections in the DFT code, Ir's d orbitals hold 8.10 electrons, and dxy + dx²−y² − (dxz + dyz)/2 − dz² is +0.17, with z along the axis of Vzz. These counts move charge from anions to cations, so they compare only between sites with like neighbours, and to about 0.03 electron. A positive imbalance makes Vzz more positive, but uneven p orbitals, which aren't counted, often outweigh it.", "The gradient at Ir is less sure than the known error says.", "At La, Sn and Ge, a coarser mesh of k-points may change the gradient by up to a quarter, or by 0.04 × 10²¹ V/m² where it is small."]}, "run_times": {"this_property": ["r²SCAN single point with electric field gradients (9 atoms, 2,299 k-points): 3.3 min on 4 vCPUs (Intel Xeon).", "r²SCAN single point with electric field gradients on a coarser k-mesh as a check (9 atoms, 1,215 k-points): 2.4 min on 4 vCPUs (Intel Xeon).", "r²SCAN single point (9 atoms, 539 k-points): 42 s on 4 vCPUs (AMD EPYC).", "Together these used 25 vCPU-minutes."]}}